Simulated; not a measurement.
{"material": "amorphous B₇₉H₁₄C₇ at 1.928 g/cm³", "family": "covalent amorphous films", "design": {"base": "B", "second": "H", "second_percent": 14, "third": "C", "third_percent": 7, "fourth": null, "fourth_percent": 0, "packing": 82}, "nominal_atomic_percent": {"B": 79.0, "C": 7.0, "H": 14.0}, "method": "One cell of this glass, which learned potentials quenched from the melt and DFT then relaxed. One cell's values scatter about the glass's. Springs hindered gas molecules from forming while it was hot, and where there is Si they also hinder any O from bonding to C or H. The density is an input. So fast a quench leaves far more dangling bonds than a real film has, and the composition may really crystallise or unmix. VASP then calculated the cells in r²SCAN+rVV10 at one k-point, without spin. A cell counts as relaxed if no force is over 0.15 eV/Å. A learned potential proposes how the ions follow a strain or a field, and directions in which it slides are pinned. That can leave one cell's modulus a fifth too high. The moduli are Voigt's averages, an upper bound. Neighbours are counted within 0.4 Å of the sum of their covalent radii but not across four-membered rings, and their means are over the atoms other than hydrogen. The mean bond length averages each kind of bond's median, and leaves out bonds to hydrogen. The formation energy is from the elements' crystals and molecules, whose runs had their own cutoff and k-meshes, with no correction. The electrons' responses are plain r²SCAN's. The spectrum is of independent electrons on a finer mesh, with the empty bands raised by HSE06's shift. The index is at 633 nm, from ε∞ in a finite field, with that spectrum's dispersion. A defect's absorption can pull a cell's index below √ε∞.", "check_against_measurements": {"summary": "Against measurements on deposited films, at their measured densities, this method's mean error, and its root-mean-square error in a change, were: Young's modulus 15% high and 31% (9 cases, and 4 with no value); index 31% high and 76% (10 cases, and 7 with no value); dielectric constant κ 4% low and 23% (13 cases, and 1 with no value). Over amorphous materials of all sorts, they were 1% high and 2% for 50 bond lengths, and 1% high and 13% for 53 coordination numbers. The index did no better than predicting no change. No formation energy or thermal conductivity was compared.", "properties": {"Young's modulus": {"bar": "missed, with an error in a change of 31%, against a bar of 22% and 143% for predicting no change", "least_change_taken_as_resolved": "37%"}, "dielectric constant κ": {"bar": "missed, with an error in a change of 23%, against a bar of 15% and 40% for predicting no change", "least_change_taken_as_resolved": "27%"}, "mean bond length": {"bar": "missed, with an error in a change of 2.7% among films, against a bar of 2% and 22% for predicting no change", "least_change_taken_as_resolved": "4%"}, "mean coordination number": {"bar": "missed, with an error in a change of 13% (15% among films), against a bar of 10% and 69% for predicting no change", "least_change_taken_as_resolved": "17%"}}, "failed": {"refractive index": "an error in a change of 76%, against a bar of 3.5% and 18% for predicting no change"}}, "atoms_in_the_cell": {"B": 90, "C": 8, "H": 16}, "density_g_per_cm3": 1.928, "youngs_modulus_gpa": 232.6, "mean_coordination": 5.704, "mean_bond_length_angstrom": 1.78, "formation_energy_ev_per_atom": 0.161, "pressure_gpa": -3.512, "bulk_modulus_gpa": 122.053, "shear_modulus_gpa": 98.361, "hse06_gap_between_levels_at_gamma_ev": 0.706, "failures": ["It gave no response to a field. Its ε∞ was very uneven or far too large, as a level in the gap can make it, and is left out."], "structure_from_the_learned_potential": {"cubic_cell_side_angstrom": 9.777, "positions_angstrom": {"B": [[6.48, 1.948, 2.76], [4.919, 3.695, 6.416], [3.748, 0.424, 7.748], [2.885, 6.287, 1.784], [6.546, 5.052, 8.258], [5.218, 0.935, 2.149], [0.74, 0.404, 2.78], [8.822, 6.08, 9.711], [9.427, 4.462, 3.992], [5.749, 3.425, 3.526], [5.239, 2.858, 1.955], [4.275, 8.363, 3.29], [7.21, 6.411, 9.015], [3.797, 0.442, 9.546], [8.524, 4.185, 5.417], [5.536, 7.999, 6.977], [2.684, 7.691, 2.902], [5.911, 5.082, 6.711], [4.668, 6.062, 1.502], [8.749, 0.391, 2.189], [7.041, 4.843, 1.82], [8.165, 9.014, 5.688], [3.609, 4.084, 5.32], [4.793, 2.733, 4.952], [5.279, 0.086, 6.699], [5.182, 7.079, 4.224], [8.38, 5.251, 8.243], [9.708, 7.792, 5.094], [4.601, 7.662, 8.424], [0.12, 9.512, 6.006], [6.205, 0.578, 3.76], [7.795, 5.19, 4.121], [3.991, 7.698, 1.638], [4.317, 5.341, 6.164], [7.468, 2.218, 7.182], [6.462, 7.865, 8.486], [4.579, 2.958, 8.608], [8.777, 0.862, 5.235], [5.843, 6.656, 5.935], [5.11, 1.284, 8.613], [8.694, 5.217, 1.44], [8.052, 8.459, 2.54], [2.034, 1.982, 4.814], [5.15, 0.924, 5.144], [3.286, 2.999, 3.986], [4.03, 5.73, 4.378], [9.434, 7.431, 3.251], [3.836, 8.607, 6.982], [8.084, 3.517, 1.304], [9.063, 5.525, 6.64], [2.508, 6.052, 3.542], [3.793, 5.064, 2.673], [0.96, 5.641, 4.204], [8.984, 4.197, 9.621], [6.361, 8.758, 0.369], [6.712, 0.852, 7.819], [6.367, 2.135, 4.523], [7.556, 3.621, 8.306], [7.39, 6.391, 0.964], [8.23, 2.279, 2.537], [1.2, 8.501, 3.347], [0.51, 4.64, 5.589], [5.326, 5.768, 3.146], [7.468, 9.291, 8.747], [7.004, 6.751, 4.64], [6.949, 9.037, 7.027], [7.69, 1.458, 1.21], [1.945, 3.606, 5.324], [5.93, 5.334, 0.419], [4.416, 8.62, 0.267], [9.754, 8.764, 2.25], [7.742, 9.687, 3.981], [4.521, 0.217, 3.614], [3.631, 1.394, 4.413], [0.841, 0.788, 4.685], [5.531, 7.394, 2.429], [3.295, 8.799, 8.689], [6.639, 0.793, 9.624], [1.747, 7.026, 6.538], [9.22, 1.198, 3.633], [7.283, 2.793, 0.0], [9.326, 5.73, 2.952], [8.799, 2.885, 4.016], [8.107, 7.963, 4.268], [7.792, 2.492, 5.495], [3.405, 7.383, 4.518], [5.947, 3.736, 9.165], [1.491, 8.857, 5.141], [6.91, 3.673, 6.499], [7.425, 5.533, 5.842]], "C": [[4.089, 3.517, 2.706], [5.243, 0.274, 0.628], [3.164, 3.486, 9.039], [2.726, 8.068, 5.826], [6.891, 7.835, 1.627], [6.542, 4.783, 3.296], [6.26, 3.68, 0.953], [0.518, 6.357, 5.777]], "H": [[0.441, 9.609, 7.153], [4.315, 6.538, 8.657], [2.959, 1.18, 7.271], [2.195, 8.418, 8.937], [1.752, 6.886, 7.713], [3.043, 3.357, 0.34], [3.061, 4.554, 8.833], [2.978, 1.057, 0.365], [2.042, 6.029, 0.984], [9.733, 6.852, 9.623], [2.333, 2.974, 8.551], [0.232, 3.614, 9.488], [3.546, 5.849, 6.906], [8.636, 9.144, 8.949], [4.436, 2.946, 7.284], [1.552, 1.016, 2.171]]}}, "structure_relaxed_by_dft": {"cubic_cell_side_angstrom": 9.777, "positions_angstrom": {"B": [[6.383, 1.919, 2.767], [4.853, 3.701, 6.43], [3.718, 0.418, 7.745], [2.817, 6.249, 1.78], [6.493, 5.066, 8.28], [5.106, 0.904, 2.188], [0.743, 0.33, 2.962], [8.771, 6.029, 9.748], [9.349, 4.378, 4.028], [5.733, 3.414, 3.569], [5.149, 2.884, 1.987], [4.198, 8.314, 3.324], [7.173, 6.405, 9.025], [3.722, 0.466, 9.526], [8.409, 4.213, 5.46], [5.5, 7.974, 6.989], [2.576, 7.645, 2.892], [5.896, 5.045, 6.73], [4.599, 6.05, 1.509], [8.605, 0.39, 2.214], [6.956, 4.797, 1.83], [8.101, 9.044, 5.714], [3.631, 4.145, 5.298], [4.686, 2.709, 4.973], [5.233, 0.059, 6.688], [5.139, 7.032, 4.222], [8.34, 5.223, 8.276], [9.704, 7.758, 5.001], [4.574, 7.663, 8.455], [0.101, 9.642, 6.011], [6.137, 0.562, 3.791], [7.744, 5.208, 4.118], [3.886, 7.694, 1.651], [4.32, 5.374, 6.177], [7.339, 2.202, 7.234], [6.448, 7.848, 8.472], [4.501, 2.999, 8.606], [8.7, 0.979, 5.303], [5.791, 6.617, 5.963], [5.02, 1.324, 8.586], [8.648, 5.158, 1.457], [7.934, 8.422, 2.569], [1.881, 2.107, 4.685], [5.095, 0.894, 5.154], [3.172, 3.014, 4.017], [3.995, 5.705, 4.368], [9.29, 7.358, 3.244], [3.802, 8.608, 6.987], [8.047, 3.426, 1.325], [8.976, 5.497, 6.676], [2.461, 6.01, 3.549], [3.717, 5.044, 2.668], [0.934, 5.532, 4.23], [8.901, 4.15, 9.637], [6.265, 8.742, 0.379], [6.615, 0.835, 7.849], [6.282, 2.131, 4.551], [7.468, 3.623, 8.343], [7.332, 6.359, 0.99], [8.197, 2.235, 2.61], [1.098, 8.377, 3.394], [0.456, 4.682, 5.646], [5.257, 5.733, 3.135], [7.389, 9.304, 8.783], [6.923, 6.813, 4.685], [6.893, 9.058, 7.058], [7.589, 1.54, 1.255], [1.934, 3.738, 5.178], [5.852, 5.359, 0.43], [4.305, 8.635, 0.309], [9.645, 8.764, 2.341], [7.678, 9.681, 3.974], [4.429, 0.166, 3.632], [3.576, 1.386, 4.362], [0.692, 0.935, 4.727], [5.445, 7.358, 2.449], [3.242, 8.785, 8.689], [6.519, 0.8, 9.622], [1.72, 6.985, 6.527], [9.09, 1.113, 3.64], [7.217, 2.776, 0.013], [9.239, 5.659, 2.986], [8.802, 2.791, 4.174], [8.032, 7.991, 4.327], [7.679, 2.47, 5.532], [3.319, 7.35, 4.52], [5.838, 3.775, 9.195], [1.415, 8.867, 5.112], [6.992, 3.71, 6.526], [7.398, 5.581, 5.81]], "C": [[3.951, 3.487, 2.703], [5.146, 0.259, 0.673], [3.03, 3.504, 8.916], [2.668, 8.087, 5.828], [6.803, 7.805, 1.641], [6.494, 4.756, 3.303], [6.128, 3.713, 0.972], [0.476, 6.371, 5.755]], "H": [[0.41, 9.739, 7.16], [4.282, 6.535, 8.675], [2.927, 1.163, 7.226], [2.127, 8.415, 8.886], [1.829, 6.704, 7.683], [2.841, 3.461, 0.218], [2.879, 4.552, 8.628], [2.891, 1.111, 0.299], [1.991, 5.977, 0.967], [9.698, 6.784, 9.669], [2.251, 2.908, 8.427], [0.138, 3.544, 9.467], [3.548, 5.912, 6.892], [8.558, 9.203, 9.014], [4.551, 2.816, 7.253], [1.543, 0.903, 2.289]]}}, "run_times": ["melt and quenches on learned NEPs in LAMMPS, and an anneal on PET-MAD-S 1.6, 6 runs (110 to 114 atoms): 3,491 to 8,205 s each on 4 vCPUs (AMD EPYC, Intel Xeon).", "r²SCAN+rVV10 relaxation in VASP, 6 runs (110 to 114 atoms): 528 to 1,628 s each on 16 vCPUs (AMD EPYC, Intel Xeon).", "r²SCAN response to a field in VASP, 4 runs (110 to 114 atoms): 520 to 1,896 s each on 16 vCPUs (AMD EPYC, Intel Xeon).", "r²SCAN+rVV10 force constants in VASP, 3 runs (110 to 114 atoms): 447 to 524 s each on 16 vCPUs (AMD EPYC, Intel Xeon).", "r²SCAN+rVV10 elastic constants in VASP, 5 runs (110 to 114 atoms): 526 to 1,509 s each on 16 vCPUs (AMD EPYC, Intel Xeon).", "HSE06 levels in VASP, 4 runs (110 to 114 atoms): 58 to 161 s each on 16 vCPUs (AMD EPYC).", "r²SCAN optical spectrum in VASP, 4 runs (110 to 114 atoms): 211 to 456 s each on 16 vCPUs (AMD EPYC, Intel Xeon).", "a step, with no result: 3,295 s on 16 vCPUs (AMD EPYC).", "r²SCAN+rVV10 elastic constants in VASP, with no result: 338 s on 16 vCPUs (AMD EPYC)."]}